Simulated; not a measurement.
{"formula": "Fe7Sb10O18Br8", "space_group": "P-1", "property": "electric field gradients and quadrupole couplings", "method": {"name": "r²SCAN+U+rVV10 (U = 2.5 eV on Fe)", "program": "dft", "known_error": "In our tests on 74 crystals, none a known magnet or with a U, 83 quadrupole couplings lay typically 10% from the measured ones, but small ones can be far off, and in four salts with nearly degenerate d orbitals Fe's Mössbauer splittings were mostly 1.6 to 3 times too large."}, "notes": ["The gradients are for atoms at rest. Vzz is the tensor's principal value of largest size. A coupling is the size of eQVzz/h, for the isotope's tabulated quadrupole moment Q (Stone, IAEA, INDC(NDS)-0833, 2021). A site's number counts its element's sites in the structure's order.", "Spin–orbit coupling is left out, which can move the gradients at and beside Sb. In our tests it moved some heavy elements' by next to nothing, and Bi's in Bi₂Se₃ by over half.", "The gradients are those of the magnetic state, whose order, uneven filling of the orbitals or slight distortion can give a site a gradient or an asymmetry that the structure's symmetry forbids. Where it makes a site's atoms differ, the largest is given. An NQR line leaves out the hyperfine field of that order, which would split it.", "The remaining notes are on the crystal's structure and ground state.", "In our tests on oxides, the gap in r²SCAN with a U missed measured ones by 0.5 eV on average, and was about as often too wide as too narrow.", "r²SCAN+U+rVV10 can choose the wrong magnetic order, or give one to a crystal that really has none."], "caution": "Some of these results are doubtful; see the notes after them.", "values": {"sites": {"Fe1": {"Vzz_1e21_V_per_m2": 4.05, "asymmetry": 0.9}, "Fe2": {"Vzz_1e21_V_per_m2": 12.2, "asymmetry": 0.57}, "Fe3": {"Vzz_1e21_V_per_m2": 11.8, "asymmetry": 0.28}, "Fe4": {"Vzz_1e21_V_per_m2": 14.4, "asymmetry": 0.13}, "Sb1": {"Vzz_1e21_V_per_m2": -38.0, "asymmetry": 0.42, "isotope": "121Sb", "quadrupole_coupling_size_MHz": 499, "highest_NQR_line_MHz": 145}, "Sb2": {"Vzz_1e21_V_per_m2": -38.2, "asymmetry": 0.3, "isotope": "121Sb", "quadrupole_coupling_size_MHz": 501, "highest_NQR_line_MHz": 148}, "Sb3": {"Vzz_1e21_V_per_m2": -34.7, "asymmetry": 0.41, "isotope": "121Sb", "quadrupole_coupling_size_MHz": 456, "highest_NQR_line_MHz": 133}, "Sb4": {"Vzz_1e21_V_per_m2": -35.1, "asymmetry": 0.22, "isotope": "121Sb", "quadrupole_coupling_size_MHz": 461, "highest_NQR_line_MHz": 137}, "Sb5": {"Vzz_1e21_V_per_m2": -37.5, "asymmetry": 0.45, "isotope": "121Sb", "quadrupole_coupling_size_MHz": 492, "highest_NQR_line_MHz": 142}, "O1": {"Vzz_1e21_V_per_m2": 6.53, "asymmetry": 0.9, "isotope": "17O", "quadrupole_coupling_size_MHz": 4.04, "highest_NQR_line_MHz": 1.09}, "O2": {"Vzz_1e21_V_per_m2": -6.69, "asymmetry": 0.79, "isotope": "17O", "quadrupole_coupling_size_MHz": 4.14, "highest_NQR_line_MHz": 1.13}, "O3": {"Vzz_1e21_V_per_m2": -7.16, "asymmetry": 0.75, "isotope": "17O", "quadrupole_coupling_size_MHz": 4.43, "highest_NQR_line_MHz": 1.22}, "O4": {"Vzz_1e21_V_per_m2": -7.23, "asymmetry": 0.93, "isotope": "17O", "quadrupole_coupling_size_MHz": 4.47, "highest_NQR_line_MHz": 1.2}, "O5": {"Vzz_1e21_V_per_m2": 5.83, "asymmetry": 0.45, "isotope": "17O", "quadrupole_coupling_size_MHz": 3.61, "highest_NQR_line_MHz": 1.04}, "O6": {"Vzz_1e21_V_per_m2": 10.0, "asymmetry": 0.52, "isotope": "17O", "quadrupole_coupling_size_MHz": 6.19, "highest_NQR_line_MHz": 1.77}, "O7": {"Vzz_1e21_V_per_m2": 5.77, "asymmetry": 0.19, "isotope": "17O", "quadrupole_coupling_size_MHz": 3.57, "highest_NQR_line_MHz": 1.06}, "O8": {"Vzz_1e21_V_per_m2": -7.59, "asymmetry": 0.71, "isotope": "17O", "quadrupole_coupling_size_MHz": 4.7, "highest_NQR_line_MHz": 1.3}, "O9": {"Vzz_1e21_V_per_m2": -8.18, "asymmetry": 0.63, "isotope": "17O", "quadrupole_coupling_size_MHz": 5.06, "highest_NQR_line_MHz": 1.42}, "Br1": {"Vzz_1e21_V_per_m2": 5.92, "asymmetry": 0.61, "Vzz_axis": "at 47° to its shortest bond (to Fe)", "isotope": "79Br", "quadrupole_coupling_size_MHz": 44.2, "highest_NQR_line_MHz": 23.4}, "Br2": {"Vzz_1e21_V_per_m2": -7.68, "asymmetry": 0.49, "Vzz_axis": "at 72° to its shortest bond (to Fe)", "isotope": "79Br", "quadrupole_coupling_size_MHz": 57.3, "highest_NQR_line_MHz": 29.8}, "Br3": {"Vzz_1e21_V_per_m2": 6.4, "asymmetry": 0.58, "Vzz_axis": "at 48° to its shortest bond (to Fe)", "isotope": "79Br", "quadrupole_coupling_size_MHz": 47.8, "highest_NQR_line_MHz": 25.2}, "Br4": {"Vzz_1e21_V_per_m2": -5.01, "asymmetry": 0.76, "Vzz_axis": "at 72° to its shortest bond (to Fe)", "isotope": "79Br", "quadrupole_coupling_size_MHz": 37.4, "highest_NQR_line_MHz": 20.4}}}, "structure": {"cell": {"a": 9.975, "b": 9.978, "c": 10.125, "alpha": 72.12, "beta": 64.1, "gamma": 64.5}, "sites": [["Fe", "1a", 0, 0, 0], ["Fe", "2i", 0.0194, 0.6391, 0.8676], ["Fe", "2i", 0.3403, 0.4691, 0.591], ["Fe", "2i", 0.3539, 0.7331, 0.7002], ["Sb", "2i", 0.0197, 0.328, 0.7671], ["Sb", "2i", 0.3119, 0.792, 0.3458], ["Sb", "2i", 0.3232, 0.4282, 0.9693], ["Sb", "2i", 0.33, 0.1354, 0.8687], ["Sb", "2i", 0.3327, 0.0875, 0.4798], ["O", "2i", 0.0645, 0.5476, 0.0761], ["O", "2i", 0.0985, 0.1491, 0.9064], ["O", "2i", 0.2156, 0.2763, 0.0207], ["O", "2i", 0.2555, 0.3004, 0.7071], ["O", "2i", 0.2608, 0.5607, 0.7954], ["O", "2i", 0.3746, 0.9567, 0.3477], ["O", "2i", 0.4051, 0.6555, 0.4963], ["O", "2i", 0.4382, 0.9123, 0.6116], ["O", "2i", 0.478, 0.2658, 0.816], ["Br", "2i", 0.02, 0.6461, 0.6069], ["Br", "2i", 0.0669, 0.9368, 0.7163], ["Br", "2i", 0.2808, 0.7774, 0.9884], ["Br", "2i", 0.3581, 0.4454, 0.3172]], "relaxed_in": "r²SCAN+U+rVV10 (U = 2.5 eV on Fe)", "starting_structure": "a measured one from the Crystallography Open Database"}, "ground_state": {"method": "r²SCAN+U+rVV10", "program": "dft", "energy_above_hull_meV_per_atom": 0, "magnetic_order": "ferrimagnetic", "kind_of_order_is_decided_in_this_method": false}, "notes_on_the_results": {"notes": ["By Löwdin's projections, Br1's p orbital along the axis of Vzz holds 1.83 electrons, and the two across it 1.86 each on average; Br2's p orbital along the axis of Vzz holds 1.90 electrons, and the two across it 1.84 each on average; Br3's p orbital along the axis of Vzz holds 1.84 electrons, and the two across it 1.87 each on average. These counts move charge from anions to cations, so they compare only between sites with like neighbours, and to about 0.03 electron. In our tests an imbalance of under 0.2 electron followed the gradient poorly.", "Where the asymmetry is near 1, Vzz's sign and axis say little.", "The remaining notes are on the crystal's structure and ground state.", "The magnetic order is undecided, since the lowest states are too close to rank with confidence.", "The electrons with a U may settle in several states, and this is the lowest that a search found in this cell."]}, "run_times": {"this_property": ["r²SCAN+U+rVV10 single point with electric field gradients (43 atoms, 4×4×4 k-mesh, spin-polarised): 5.3 min on 16 vCPUs (AMD EPYC).", "r²SCAN+U+rVV10 single point (43 atoms, 4×4×4 k-mesh, spin-polarised): 8.6 min on 16 vCPUs (AMD EPYC).", "Together these used 3.7 vCPU-hours."]}}